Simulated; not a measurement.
{"property": "migration barrier of a dopant or an impurity", "host": "Sc2O3", "host_structure": "bixbyite", "guest": "Mo", "defect": "interstitial Mo", "charge": 2, "unpaired_electrons": 2, "choice_of_charge": "A rough first look in r²SCAN tried the charges +6, +5, +4, +3 and +2. This one was taken as the lowest of those over part of the gap. It needn't be the stable one at a given Fermi level.", "definition": "The highest point of the lowest path that was found on which the guest can travel without end in at least one direction, counted from the defect's lowest form (a form is a relaxed local minimum), at a fixed charge and spin. As for diffusion in equilibrium, the path needn't pass through that form, though a guest that starts there has to get out of it first. The guest may take a host atom's site while that atom stays beside it (within 3.3 Å for the lowest form, unless the path has a lower one, and about 4.7 Å on the way, or 0.3 Å more in the larger cell). It leaves out the energy to form the defect, and any trapping at others.", "method": "Plane-wave PAW DFT in our DFT code, on the host's r²SCAN lattice, with the supercell fixed and all atoms free. Forms were relaxed from many starts and joined by climbing-image elastic bands, in r²SCAN at 420 eV, in 80 sites with one mean-value k-point. The search then went on from its low forms and hops in 320 sites with the Γ point. In all it took 281 relaxations and 226 bands in r²SCAN. r²SCAN's barrier is from single points on the deciding structures, at 520 eV with one mean-value k-point. HSE06's adds to each of those the change from r²SCAN to HSE06 in the 80-site cell, where both relaxed the forms and the bands. HSE06 had no search of its own. The number of unpaired electrons was held, and a path on which it changes could be lower. A charged cell has a uniform background, and no correction, which would nearly cancel in a barrier. There is no zero-point, thermal, spin–orbit or added dispersion term.", "known_errors": "Against measured barriers of interstitials, r²SCAN missed 13 in covalent semiconductors, mostly silicon, by 0.11 eV on average (at worst 0.75 too low); 5 of H, Li and He in TiO₂, SnO₂ and In₂O₃ by 0.42 eV on average (at worst 1.15 too low); and 10 loosely measured ones, most in nitrides, by 0.43 eV on average (at worst 1.15 too low). HSE06 did about as well. None was of a halogen or in HfO₂, ZrO₂ or Al₂O₃, and a measured barrier can include trapping or be along a harder direction. The search can miss a lower form or path. A second one, with other random starts and twice the effort, moved 3 of 97 barriers by over 0.1 eV. VASP, on the same structures, came within 0.02 eV of 18 r²SCAN barriers of closed-shell defects in hosts with a gap, on average, and 0.11 at worst.", "migration_barrier_eV": {"r2SCAN": 2.47, "HSE06": 2.59}, "r2SCAN_barrier_is_for_travel": "in all three dimensions", "directions": {"about": "These are r²SCAN's as relaxed, and those by extent count from form A. Directions and planes are in the conventional cell, and stand for their equivalents, which together may span more dimensions than one path does. All but the lowest had a lighter search, and so are upper bounds.", "r2SCAN_barriers_by_extent_of_travel_eV": {"in all three dimensions": 2.47}}, "path": {"about": "Structures and energies here are r²SCAN's as relaxed, before the final single points, and energies count from form A. A letter stands for all of a form's copies by symmetry, and a hop may be taken either way. Up to five of the lowest forms are listed, with those on the path. Other atoms than those named may lie well off their sites.", "forms": {"A": {"r2SCAN_energy_eV": 0.0, "is": "Mo between the sites. Nearest to the guest are 6 O at 2.11 to 2.13 Å."}, "B": {"r2SCAN_energy_eV": 0.14, "is": "Mo between the sites. Nearest to the guest are 6 O at 2.12 to 2.18 Å and 4 Sc at 2.51 to 2.64 Å."}, "C": {"r2SCAN_energy_eV": 0.93, "is": "Mo 0.4 Å from a site of Sc, with a displaced Sc atom 2.4 Å from it. Nearest to the guest are 3 O at 2.05 Å, 3 O at 2.35 Å and 1 Sc at 2.40 Å."}, "D": {"r2SCAN_energy_eV": 1.55, "is": "Mo on a site of Sc, with a displaced Sc atom 2.5 Å from it. Nearest to the guest are 6 O at 2.06 to 2.38 Å and 1 Sc at 2.47 Å."}, "E": {"r2SCAN_energy_eV": 1.6, "is": "Mo between the sites. Nearest to the guest are 6 O at 2.03 to 2.19 Å and 1 Sc at 2.49 Å."}, "F": {"r2SCAN_energy_eV": 2.19, "is": "Mo 1.0 Å from a site of Sc, with a displaced Sc atom 2.6 Å from it. Nearest to the guest are 4 O at 1.97 to 2.10 Å."}}, "hops": [{"hop": 1, "between": ["B", "F"], "largest_moves": "Sc by 1.9 Å and Mo by 1.5 Å", "r2SCAN_energies_along_it_eV": [0.14, 0.56, 1.8, 2.47, 2.4, 2.31, 2.19]}, {"hop": 2, "between": ["F", "D"], "largest_moves": "Mo by 1.0 Å", "r2SCAN_energies_along_it_eV": [2.19, 2.24, 2.26, 1.85, 1.55]}, {"hop": 3, "between": ["E", "D"], "largest_moves": "Sc by 1.9 Å and Mo by 1.7 Å", "r2SCAN_energies_along_it_eV": [1.6, 2.11, 2.09, 2.47, 2.38, 1.85, 1.55], "is_the_highest": true, "its_moments_or_occupations_change_on_the_way": true}], "a_sequence_of_hops_that_repeats": [1, 2, 3, 3, 2, 1], "at_the_highest_saddle": "Nearest to the guest are 5 O at 2.04 to 2.20 Å and 1 O at 2.51 Å.", "r2SCAN_top_of_the_lowest_path_found_that_passes_through_A_as_relaxed_eV": 3.0}, "other_spins_with_energies_over_this_lowest_form": [{"unpaired_electrons": 0, "is_a_closed_shell": true, "lowest_form_eV": {"r2SCAN": 0.21, "HSE06": 0.23}, "top_of_its_path_eV": {"r2SCAN": 3.12, "HSE06": 3.27}}], "r2SCAN_as_relaxed_by_sites_in_the_supercell_eV": {"80": 2.66, "320": 2.47, "80, for the larger cell's form and saddle": 2.64}, "structures": {"about": "The cells are the host's r²SCAN ones. The atoms are those within 4.5 Å of the guest, in Å from it, as r²SCAN relaxed them. The saddle needn't lie beside the lowest form.", "space_group": "Ia-3 (206)", "conventional_cell_ang": [[9.835, 0.0, 0.0], [0.0, 9.835, 0.0], [0.0, 0.0, 9.835]], "supercell_ang": [[-9.835, 9.835, 9.835], [9.835, -9.835, 9.835], [9.835, 9.835, -9.835]], "lowest_form": ["Mo 0.00 0.00 0.00", "O 1.16 -1.01 -1.45", "O -1.17 1.01 1.45", "O 1.46 1.14 1.05", "O -1.46 -1.14 -1.05", "O 1.05 -1.43 1.17", "O -1.05 1.43 -1.17", "Sc 0.00 -2.62 -0.35", "Sc 0.00 2.62 0.35", "Sc -0.37 0.00 -2.69", "Sc 0.37 0.00 2.69", "Sc 2.69 -0.36 0.03", "Sc -2.70 0.36 -0.03", "O -1.07 -3.41 1.18", "O 1.07 3.41 -1.18", "O 3.43 1.17 -1.06", "O -3.43 -1.17 1.06", "O -1.17 -1.07 3.43", "O 1.17 1.07 -3.43", "O 1.55 -3.76 -1.09", "O -1.55 3.76 1.09", "O 1.10 1.55 3.78", "O -1.10 -1.55 -3.78", "O 3.80 -1.10 1.56", "O -3.80 1.10 -1.56", "Sc -2.47 -2.47 2.47", "Sc 2.47 2.47 -2.47", "Sc 2.48 -2.47 -2.47", "Sc -2.48 2.47 2.47", "Sc 2.48 2.48 2.47", "Sc -2.48 -2.48 -2.47", "Sc 2.47 -2.48 2.48", "Sc -2.47 2.48 -2.48", "O -1.18 -3.88 -1.52", "O 1.18 3.88 1.52", "O 3.89 -1.52 -1.17", "O -3.89 1.52 1.17", "O 1.53 -1.18 3.90", "O -1.53 1.18 -3.90"], "highest_saddle": ["Mo 0.00 0.00 0.00", "O -1.28 -1.58 -0.09", "O 1.32 1.55 -0.10", "O 1.51 -1.30 -0.55", "O -1.50 1.33 -0.61", "O -0.91 0.84 1.82", "O 1.14 -0.99 2.01", "Sc -0.76 0.74 -2.44", "Sc -2.62 -0.05 0.77", "Sc -0.30 2.65 0.78", "Sc 2.69 -0.02 0.77", "Sc 0.40 -2.66 0.79", "O 1.11 1.06 -3.00", "O -1.18 -1.04 -3.03", "Sc 0.07 -0.05 3.53", "Sc -2.45 -2.19 -1.73", "Sc 2.51 2.12 -1.74", "O -3.87 -0.99 -0.56", "O 3.93 0.94 -0.56", "Sc 2.47 -2.80 -1.71", "O 1.21 3.58 1.72", "O -1.13 -3.62 1.72", "Sc -2.53 2.91 -1.65", "O -1.08 4.03 -0.54", "O 1.12 -4.04 -0.55", "O -3.41 -1.31 2.16", "O 3.48 1.27 2.15", "O -3.73 1.39 1.70", "O -3.16 1.21 -2.79", "O 3.83 -1.42 1.70", "O -1.48 3.63 2.16"]}, "warnings_in_any_run_including_those_set_aside": {"cutoff_below_recommended": "The cutoff of 420 eV is below the recommended 500 eV.", "changed_orbitals": "An atom's p, d or f electrons moved to other orbitals or atoms between two SCF runs.", "changed_spin": "The magnetic moment of an atom or the cell changed by 0.3 Bohr magnetons between two SCF runs.", "neb_electronic_states": "The barrier may be based on energies from two different electronic states.", "neb_end_point": "The last end point is at least 0.044 eV higher than another geometry on the same side of the energy maximum, so the barrier from this end point is underestimated.", "barrier_in_doubt": "The path is highest at an end point, so it has no barrier, to the accuracy of force_tolerance.", "lost_moment": "An atom or the cell lost its initial magnetic moment."}, "run_times": ["a first look at one charge, with several r²SCAN relaxations side by side, in our DFT code (81 atoms): 400 s on 16 vCPUs (AMD EPYC).", "a stretch of the search, which is many r²SCAN relaxations and elastic bands, in our DFT code, 12 runs (81 to 321 atoms): 1,410 to 7,185 s each on 16 vCPUs (AMD EPYC).", "r²SCAN single point, in our DFT code, 7 runs (81 atoms): 10 to 32 s each on 16 vCPUs (AMD EPYC).", "a stretch of the search, which is many r²SCAN relaxations and elastic bands, in our DFT code, 2 runs (321 atoms): 6,622 to 6,924 s each on 32 vCPUs (AMD EPYC).", "r²SCAN single point, at the higher cutoff and on the finer mesh, in our DFT code, 10 runs (321 atoms): 142 to 418 s each on 16 vCPUs (AMD EPYC).", "relaxations in r²SCAN and then in HSE06, in our DFT code, 3 runs (81 atoms): 87 to 245 s each on 16 vCPUs (AMD EPYC).", "elastic bands in r²SCAN and then in HSE06, with their ends' relaxations, in our DFT code, 7 runs (81 atoms): 856 to 2,196 s each on 16 vCPUs (AMD EPYC).", "HSE06 single point, in our DFT code, 2 runs (81 atoms): 78 to 171 s each on 16 vCPUs (AMD EPYC).", "r²SCAN single points that test a closed shell against spin-polarised states, in our DFT code (321 atoms): 795 s on 16 vCPUs (AMD EPYC).", "r²SCAN and HSE06 single points that test a closed shell against spin-polarised states, in our DFT code, 2 runs (81 atoms): 593 to 662 s each on 16 vCPUs (AMD EPYC)."]}